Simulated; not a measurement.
{"formula": "MgNiSi", "space_group": "Pnma", "property": "plasma frequency and Fermi velocity", "method": {"name": "r²SCAN", "program": "The DFT code and BoltzTraP2 26.3.1", "known_error": "In our tests on 28 metals, its plasma frequencies missed the measured ones by 13% in the median and were mostly too high, most of all in the magnets Fe and FeSn, at 1.7 and 2.6 times the measured."}, "notes": ["BoltzTraP2 interpolated the bands from 540 irreducible k-points. The sums over the Fermi surface are at 300 K, without spin–orbit coupling. The plasma frequency is Drude's, unscreened. All electrons are taken to have one mean free path λ, which isn't calculated. Correlations that make electrons heavier are left out."], "structure": {"cell": {"a": 6.351, "b": 3.957, "c": 6.715}, "sites": [["Mg", "4c", 0.0049, 0.25, 0.1858], ["Ni", "4c", 0.3461, 0.25, 0.9425], ["Si", "4c", 0.2036, 0.25, 0.6176]], "relaxed_in": "r²SCAN", "starting_structure": "a calculated one from the Open Quantum Materials Database"}, "values": {"plasma_frequency_eV": 4.64, "rms_fermi_velocity_1e5_m_per_s": 5.67, "resistivity_times_mean_free_path_1e-16_ohm_m2": 14.1, "lowest_plasma_frequency_eV": 3.42, "highest_plasma_frequency_eV": 5.64, "resistivity_times_mean_free_path_along_best_axis_1e-16_ohm_m2": 9.88, "resistivity_times_mean_free_path_along_worst_axis_1e-16_ohm_m2": 22.6}, "ground_state": {"method": "r²SCAN", "program": "dft", "energy_above_hull_meV_per_atom": 0, "magnetic_order": "none"}, "notes_on_the_results": {"notes": ["The plasma frequency is 5.64 eV along b, 4.61 along c and 3.42 along a, with a root mean square of 4.64. On their own k-mesh, these sums have 0.36 states per eV and atom at the Fermi level.", "The resistivity times λ is 9.88 × 10⁻¹⁶ Ω m² along b, 15.0 along c and 22.6 along a, with a harmonic mean of 14.1."]}, "run_times": {"this_property": ["r²SCAN single point with band energies, 5 runs (12 atoms, 240 k-points): from 8 s (bands at 90 k-points) to 15 s (bands at 320 k-points) on 16 vCPUs (AMD EPYC), summing to 61 s.", "BoltzTraP2, band interpolation and Boltzmann transport, 3 runs (12 atoms, 7 bands): from 5 s (90 irreducible k-points) to 7 s (540 irreducible k-points) on 4 vCPUs (Intel Xeon), summing to 18 s.", "Together these used 17 vCPU-minutes."]}}